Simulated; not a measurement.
{"formula": "Sc2PtAuGe2", "space_group": "P3m1", "property": "electric field gradients and quadrupole couplings", "method": {"name": "r²SCAN", "program": "dft", "known_error": "These runs use's own PAW data, which differ from the ground state's."}, "notes": ["The gradients are for atoms at rest. Vzz is the tensor's principal value of largest size. A coupling is the size of eQVzz/h, for the isotope's tabulated quadrupole moment Q (Stone, IAEA, INDC(NDS)-0833, 2021). A site's number counts its element's sites in the structure's order.", "Spin–orbit coupling is left out, which can move the gradients at and beside Pt and Au. In our tests it moved some heavy elements' by next to nothing, and Bi's in Bi₂Se₃ by over half.", "We haven't compared a gradient at Pt with measurement, so the known error doesn't cover it."], "values": {"sites": {"Sc1": {"Vzz_1e21_V_per_m2": 1.15, "asymmetry": 0.0, "isotope": "45Sc", "quadrupole_coupling_size_MHz": 6.12, "highest_NQR_line_MHz": 1.31}, "Sc2": {"Vzz_1e21_V_per_m2": 0.59, "asymmetry": 0.0, "isotope": "45Sc", "quadrupole_coupling_size_MHz": 3.16, "highest_NQR_line_MHz": 0.678}, "Pt": {"Vzz_1e21_V_per_m2": 6.92, "asymmetry": 0.0}, "Au": {"Vzz_1e21_V_per_m2": 9.17, "asymmetry": 0.0, "Vzz_axis": "along c (towards a neighbouring Ge)", "isotope": "197Au", "quadrupole_coupling_size_MHz": 121, "highest_NQR_line_MHz": 60.7}, "Ge1": {"Vzz_1e21_V_per_m2": 4.7, "asymmetry": 0.0, "isotope": "73Ge", "quadrupole_coupling_size_MHz": 22.3, "highest_NQR_line_MHz": 3.71}, "Ge2": {"Vzz_1e21_V_per_m2": 9.26, "asymmetry": 0.0, "isotope": "73Ge", "quadrupole_coupling_size_MHz": 43.9, "highest_NQR_line_MHz": 7.32}}}, "structure": {"cell": {"a": 4.28, "c": 6.838}, "sites": [["Sc", "1a", 0, 0, 0], ["Sc", "1a", 0, 0, 0.4824], ["Pt", "1b", "1/3", "2/3", 0.189], ["Au", "1c", "2/3", "1/3", 0.6895], ["Ge", "1b", "1/3", "2/3", 0.7967], ["Ge", "1c", "2/3", "1/3", 0.2763]], "relaxed_in": "r²SCAN", "starting_structure": "a calculated one from the Open Quantum Materials Database"}, "ground_state": {"method": "r²SCAN", "program": "dft", "energy_above_hull_meV_per_atom": 2, "magnetic_order": "none"}, "notes_on_the_results": {"notes": ["By Löwdin's projections in the DFT code, Au's d orbitals hold 9.55 electrons, and dxy + dx²−y² − (dxz + dyz)/2 − dz² is −0.06, with z along the axis of Vzz. These counts move charge from anions to cations, so they compare only between sites with like neighbours, and to about 0.03 electron. A positive imbalance makes Vzz more positive, but uneven p orbitals, which aren't counted, often outweigh it.", "The gradient at Pt is what is left of large parts that cancel.", "The gradient at Au is less sure than the known error says. Those of linear gold(I) were 11 to 38% too small, and those of square-planar gold(III) up to 1.9 mm/s off, most of all where the measured one is near zero.", "At Sc1, Sc2, Pt, Ge1 and Ge2, a coarser mesh of k-points may change the gradient by up to a quarter, or by 0.04 × 10²¹ V/m² where it is small."]}, "run_times": {"this_property": ["r²SCAN single point with electric field gradients (6 atoms, 4,356 k-points): 67 s on 4 vCPUs (Intel Xeon).", "r²SCAN single point with electric field gradients on a coarser k-mesh as a check (6 atoms, 2,250 k-points): 82 s on 4 vCPUs (Intel Xeon).", "r²SCAN single point (6 atoms, 972 k-points): 29 s on 4 vCPUs (AMD EPYC).", "Together these used 12 vCPU-minutes."]}}